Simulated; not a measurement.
{"formula": "Rb2KInF6", "space_group": "P2_1/c", "property": "orbital make-up of the electronic states", "method": {"name": "r²SCAN, with Löwdin's projections of the states", "program": "our DFT code", "known_error": "In our tests on 61 crystals, our DFT code and VASP agreed within 0.05 eV on a centre and 1 point on a share nine times in ten, but another choice of orbitals often changes a share by 10 to 60% of itself, and typically moves a centre by 0.1 eV, or by 0.3 for an early metal's d and 0.7 for a metal's p."}, "notes": ["Our DFT code projects the states on free atoms' orbitals, made orthogonal by Löwdin's method, and our own script averages over energy, so counts and shares are approximate.", "A shell's centre is the mean energy of the middle 80% of its filled states, over all its element's atoms, and its marks are the means around their 10% and 90% points. Its count includes its share of the bonds, so a formally empty shell has one too.", "What a shell has below the lowest energy that is counted, as in the 2s bands of N, O and F, is left out, so its count can be short.", "Energies are from the valence-band top, and states are counted down to −12 eV, or −17 for Rb 4p, K 3p and In 5s. A shell may have gaps between its marks, so its centre is a mean and needn't be a level. Weight in a distant band can pull a mark far out, and the centre too.", "The shares of the highest filled and the lowest empty state are means over any states that are degenerate with them. Those within 0.3 eV can differ, since a flatter band nearby can outweigh that state.", "These states are calculated without spin–orbit coupling, which would split In 5p and Rb 4p.", "The remaining notes are on the crystal's structure and ground state.", "The gap of a halide in r²SCAN is typically 25 to 35% too narrow, by our tests."], "caution": "Some of these results are doubtful; see the notes after them.", "structure": {"cell": {"a": 6.389, "b": 6.48, "c": 11.075, "beta": 125.08}, "sites": [["Rb", "4e", 0.259, 0.0378, 0.75], ["K", "2a", 0, 0, 0], ["In", "2d", 0.5, 0, 0.5], ["F", "4e", 0.2035, 0.0247, 0.2772], ["F", "4e", 0.2754, 0.6875, 0.0354], ["F", "4e", 0.3599, 0.2404, 0.0432]], "relaxed_in": "r²SCAN", "starting_structure": "a measured one from the Crystallography Open Database"}, "values": {"filled_shells": {"Rb 4p": {"electrons_per_atom": 6.0, "centre_eV": -6.79, "lower_mark_eV": -6.9, "upper_mark_eV": -6.7}, "K 3p": {"electrons_per_atom": 6.0, "centre_eV": -9.0, "lower_mark_eV": -9.0, "upper_mark_eV": -9.0}, "In 5s": {"electrons_per_atom": 0.4, "centre_eV": -3.29, "lower_mark_eV": -3.3, "upper_mark_eV": -3.2}, "In 5p": {"electrons_per_atom": 0.5, "centre_eV": -1.76, "lower_mark_eV": -3.7, "upper_mark_eV": -1.3}, "F 2p": {"electrons_per_atom": 5.7, "centre_eV": -0.68, "lower_mark_eV": -2.1, "upper_mark_eV": -0.1}}, "shares_within_0.3_eV_of_the_valence_band_top_percent": {"F 2p": 97, "the rest": 3}, "shares_within_0.3_eV_of_the_conduction_band_bottom_percent": {"In 5s": 19, "F 2p": 9, "the rest": 72}, "shares_of_the_highest_filled_state_percent": {"F 2p": 94, "the rest": 6}, "shares_of_the_lowest_empty_state_percent": {"In 5s": 17, "F 2p": 7, "the rest": 76}}, "ground_state": {"method": "r²SCAN", "program": "our DFT code", "energy_above_hull_meV_per_atom": 0, "magnetic_order": "none"}, "notes_on_the_results": {"notes": ["The highest energy at which Rb 4p holds most of the states is −6.69 eV, and the next band begins 3.25 eV above that. The highest energy at which K 3p holds most of the states is −8.94 eV, and the next band begins 2.05 eV above that.", "The rest of the states lies in shells that aren't named, such as most elements' outer s, or in no orbital, as between the atoms. At the conduction-band bottom it is so large that the named shells are a poor description. Most metals' empty p shells aren't projected on, so their neighbours' counts and shares take in part of that weight."]}, "run_times": {"this_property": ["Our DFT code, r²SCAN single point with density of states (20 atoms, 48 k-points, 486-point k-mesh for the density of states): 31 s on 16 vCPUs (AMD EPYC)."]}}